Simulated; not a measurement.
{"formula": "Mn3O2F4", "space_group": "P4_2/mnm", "property": "band gap", "method": {"name": "HSE06, without phonons or spin–orbit coupling", "program": "dft", "known_error": "In our tests on 44 magnetic insulators of 3d metals, HSE06 missed the measured gap, mostly an edge of absorption, by 0.7 eV on average, and was usually too wide."}, "notes": ["Whether the gap is direct is judged in the zone of the magnetic cell, which is twice as large as the crystal's primitive cell and folds its bands.", "Excitations within a partly filled d shell can absorb light far below this gap.", "The remaining notes are on the crystal's structure and ground state.", "r²SCAN+U can choose the wrong magnetic order, or give one to a crystal that really has none."], "caution": "The crystal's structure or ground state is in some doubt; see the notes after the results.", "structure": {"cell": {"a": 4.809, "c": 9.223}, "sites": [["Mn", "2a", 0, 0, 0], ["Mn", "4e", 0, 0, 0.3504], ["O", "4f", 0.3162, 0.3162, 0], ["F", "8j", 0.3139, 0.3139, 0.3127]], "relaxed_in": "r²SCAN+U (U = 1.7 eV on Mn)", "starting_structure": "a calculated one from the Materials Project"}, "values": {"band_gap_eV": 3.13, "gap_type": "direct", "least_direct_gap_eV": 3.13, "sizes_of_the_largest_moments_within_atomic_spheres_μB": {"Mn": 4.27}}, "ground_state": {"method": "r²SCAN+U", "program": "dft", "energy_above_hull_meV_per_atom": 30, "band_gap_eV": 1.79, "magnetic_order": "antiferromagnetic"}, "notes_on_the_results": {"notes": ["The remaining notes are on the crystal's structure and ground state.", "In its magnetic order, a distortion shifts atoms by up to 0.02 Å, which is averaged out in the structure that is given."]}, "run_times": {"this_property": ["HSE06 single point with band energies (36 atoms, 30 k-points, bands at 9 k-points, spin-polarised): 2.3 min on 32 vCPUs (AMD EPYC)."]}}